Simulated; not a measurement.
{"formula": "Zr3N4", "space_group": "I-43d", "property": "a calculation that gave no result", "of": "relaxed structure and ground state", "method": {"name": "AM05", "program": "VASP 6.6.1", "in_general": "The crystal is relaxed with density functional theory in VASP, a plane-wave PAW code, using AM05, a GGA functional, with spin. DFT starts from a learned potential's guess (PET-MAD or PET-OMat) where that lies near the starting structure, and from the starting structure too where the guess goes far. A few collinear magnetic orders are tried wherever a moment survives, and the relaxation keeps the starting symmetry unless such an order lowers it. All this is at 0 K, for perfectly ordered crystals, without zero-point energy, spin–orbit coupling, a Hubbard U or long-range dispersion forces. VASP gives the energies, forces and stresses, and our own optimiser moves the atoms and the cell, with the stress corrected for the finite cutoff."}, "notes": ["Its times may leave out other runs that it had begun."], "structure": {"relaxed_in": null, "starting_structure": "a measured one from the Crystallography Open Database", "before_relaxation": {"space_group": "I-43d", "cell": {"a": 6.74}, "sites": [["Zr", "12a", 0.375, 0, 0.25], ["N", "16c", 0.063, 0.063, 0.063]]}}, "notes_on_the_results": {"notes": ["The electrons did not reach self-consistency."]}, "run_times": {"this_calculation": ["VASP, AM05 single point, with its SCF unconverged, 2 runs (14 atoms, 3×3×3 k-mesh, spin-polarised, light settings): 9.0 to 20 min each on 16 vCPUs.", "VASP, check of an input that wasn't run, unfinished: 3 s on 16 vCPUs (AMD EPYC).", "Together these used 7.7 vCPU-hours."]}}